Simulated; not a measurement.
{"formula": "Si", "space_group": "Fd-3m", "property": "relaxed structure and ground state", "method": {"name": "vdW-DF3-opt2", "program": "VASP 6.6.1", "in_general": "The crystal is relaxed with density functional theory in VASP, a plane-wave PAW code, using vdW-DF3-opt2, a nonlocal van der Waals functional, with spin. DFT starts from a learned potential's guess (PET-MAD or PET-OMat) where that lies near the starting structure, and from the starting structure too where the guess goes far. A few collinear magnetic orders are tried wherever a moment survives, and the relaxation keeps the starting symmetry unless such an order lowers it. All this is at 0 K, for perfectly ordered crystals, without zero-point energy, spin–orbit coupling or a Hubbard U. VASP gives the energies, forces and stresses, and our own optimiser moves the atoms and the cell, with the stress corrected for the finite cutoff."}, "structure": {"origin_choice": 2, "cell": {"a": 5.451}, "sites": [["Si", "8a", 0.125, 0.125, 0.125]], "relaxed_in": "vdW-DF3-opt2", "starting_structure": "a measured one from the Crystallography Open Database", "before_relaxation": {"space_group": "Fd-3m", "origin_choice": 2, "cell": {"a": 5.431}, "sites": [["Si", "8a", 0.125, 0.125, 0.125]]}}, "values": {"volume_Å3_per_atom": 20.25, "density_g_per_cm3": 2.3, "formation_energy_eV_per_atom": 0.0, "band_gap_eV": 0.59, "least_direct_gap_eV": 2.59, "magnetic_order": "none"}, "measured": ["Measured at an unlisted temperature: a = 5.431 Å (Nyman et al., Journal of the American Chemical Society, 2009; COD 4104917). The relaxed volume is 1.1% larger."], "notes_on_the_results": {"notes": ["Relaxed Si: space group Fd-3m, 2 atoms in the primitive cell, 20.25 Å³ per atom, 2.30 g/cm³", "Neighbours: Si has 4 Si at 2.36 Å [tetrahedron].", "Formation energy: 0.000 eV per atom, from Si (space group Fd-3m).", "Magnetism: no moments survive from a start with parallel spins.", "Band gap (vdW-DF3-opt2): 0.59 eV, indirect, from Γ to a point near k = (0.86, 0, 0). The least direct gap is 2.59 eV, at Γ. Here k is in the reciprocal axes of the conventional cell."]}, "run_times": {"this_calculation": ["VASP, vdW-DF3-opt2 single point, 2 runs (2 atoms): 7 s (5×5×5 k-mesh, spin-polarised, light settings) and 8 s (8×8×8 k-mesh) on 16 vCPUs (AMD EPYC).", "The learned potential PET-OMat, finite-difference Hessian to precondition DFT's relaxation (2 atoms): 8 s on 4 vCPUs (AMD EPYC).", "VASP, vdW-DF3-opt2 relaxation (2 atoms, 6×6×6 k-mesh, 3 steps): 12 s on 16 vCPUs (AMD EPYC).", "VASP, vdW-DF3-opt2 single point with band energies (2 atoms, 8×8×8 k-mesh, bands at 139 k-points): 19 s on 16 vCPUs (AMD EPYC).", "Together these used 13 vCPU-minutes."]}}